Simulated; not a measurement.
{"formula": "Ca3Si2P4", "space_group": "P2_1/c", "property": "phonon spectrum", "method": {"name": "harmonic phonons by finite displacements in r²SCAN", "program": "The DFT code for the forces and phonopy 4.13 for the interpolation, with our own scripts for the force constants and sums", "known_error": "In our tests of r²SCAN on insulators without moments, the highest optical frequency at Γ, without any longitudinal shift, was typically 1.3% from the measured one (91 crystals) and the entropy at 298 K 1.2% (62), with nine in ten within about 6 and 4%, but one soft polar mode was 30% too low."}, "notes": ["The force constants are from frozen waves at 8 distinct wavevectors, on a superlattice that is at least 13 Å across.", "The LO–TO splitting is from Born charges and ε∞ found by perturbation theory with r²SCAN.", "The sums over the modes are given whether or not the crystal survives to each temperature, and leave out anharmonicity and thermal expansion.", "An instability between the calculated wavevectors could be missed, as could a weak one to a uniform strain.", "The Debye temperature is that of a Debye spectrum with the same mean frequency, and can lie far from the usual one, which rests on the sound waves.", "The dispersion's lines are in the reciprocal axes of the conventional cell, and run from Γ up to the wave that doubles the primitive cell. A point with * is interpolated, which is least sure for the lowest branches, and can make a real mode imaginary. At ζ = 0 the longitudinal modes have their shift for that direction. Only the lowest and the highest modes are listed, and … stands for the rest.", "Wavevectors q are in the reciprocal axes of the conventional cell.", "The remaining notes are on the crystal's structure and ground state.", "The gap in r²SCAN is typically 20 to 30% too narrow, by our tests."], "values": {"has_imaginary_modes": false, "highest_frequency_cm-1": 517, "optical_frequencies_at_gamma_cm-1": [70, 73, 86, 88, 112, 117, 118, 122, 124, 125, 129, 131, 135, 141, 142, 142, 145, 148, 149, 149, 151, 152, 154, 156, 157, 162, 163, 164, 165, 167, 168, 170, 172, 173, 175, 178, 184, 188, 190, 191, 197, 197, 199, 204, 205, 207, 210, 211, 216, 217, 222, 226, 227, 232, 232, 232, 233, 236, 237, 246, 246, 247, 250, 251, 254, 255, 256, 257, 263, 268, 271, 273, 274, 277, 287, 289, 300, 330, 332, 335, 336, 351, 351, 352, 353, 401, 401, 410, 415, 418, 418, 428, 434, 437, 444, 455, 458, 468, 468, 469, 472, 505, 506, 516, 517], "frequencies_at_zone_boundary_cm-1": {"q = (0, 1/2, 0)": [38, 38, 46, 46, 64, 64, 101, 101, 118, 118, 123, 123, 128, 128, 135, 135, 140, 140, 146, 146, 147, 147, 149, 149, 152, 152, 156, 156, 166, 166, 167, 167, 168, 168, 174, 174, 176, 176, 181, 181, 186, 186, 193, 193, 197, 197, 204, 204, 208, 208, 211, 211, 222, 222, 228, 228, 232, 232, 235, 235, 240, 240, 245, 245, 247, 247, 250, 250, 258, 258, 262, 262, 271, 271, 275, 275, 288, 288, 301, 301, 331, 331, 336, 336, 351, 351, 353, 353, 401, 401, 416, 416, 420, 420, 434, 434, 444, 444, 457, 457, 469, 469, 470, 470, 505, 505, 517, 517], "q = (1/2, 0, 1/2)": [83, 83, 91, 91, 103, 103, 112, 112, 113, 113, 120, 120, 121, 121, 125, 125, 133, 133, 137, 137, 140, 140, 141, 141, 148, 148, 154, 154, 162, 162, 165, 165, 170, 170, 175, 175, 182, 182, 183, 183, 187, 187, 194, 194, 195, 195, 203, 203, 209, 209, 214, 214, 223, 223, 227, 227, 233, 233, 240, 240, 242, 242, 247, 247, 249, 249, 254, 254, 256, 256, 260, 260, 266, 266, 268, 268, 283, 283, 288, 288, 331, 331, 334, 334, 349, 349, 350, 350, 410, 410, 413, 413, 427, 427, 428, 428, 452, 452, 455, 455, 468, 468, 469, 469, 512, 512, 514, 514], "q = (1/2, 1/2, 0)": [88, 88, 99, 99, 103, 103, 111, 111, 115, 115, 118, 118, 124, 124, 131, 131, 138, 138, 141, 141, 145, 145, 146, 146, 154, 154, 154, 154, 158, 158, 166, 166, 168, 168, 175, 175, 178, 178, 185, 185, 187, 187, 195, 195, 197, 197, 206, 206, 210, 210, 219, 219, 223, 223, 227, 227, 235, 235, 237, 237, 242, 242, 247, 247, 251, 251, 253, 253, 255, 255, 260, 260, 263, 263, 271, 271, 273, 273, 278, 278, 333, 333, 335, 335, 348, 348, 351, 351, 401, 401, 408, 408, 409, 409, 428, 428, 437, 437, 464, 464, 480, 480, 488, 488, 504, 504, 515, 515], "q = (1/2, 1/2, 1/2)": [89, 89, 92, 92, 100, 100, 107, 107, 113, 113, 120, 120, 123, 123, 127, 127, 128, 128, 131, 131, 141, 141, 148, 148, 151, 151, 156, 156, 159, 159, 163, 163, 171, 171, 174, 174, 180, 180, 184, 184, 188, 188, 193, 193, 197, 197, 201, 201, 210, 210, 212, 212, 225, 225, 230, 230, 234, 234, 234, 234, 244, 244, 247, 247, 250, 250, 255, 255, 257, 257, 258, 258, 265, 265, 266, 266, 283, 283, 288, 288, 332, 332, 333, 333, 349, 349, 350, 350, 410, 410, 413, 413, 427, 427, 428, 428, 452, 452, 454, 454, 468, 468, 469, 469, 512, 512, 514, 514], "q = (1/2, 0, 0)": [94, 94, 98, 99, 100, 104, 105, 107, 113, 117, 117, 121, 124, 126, 128, 131, 136, 138, 141, 143, 145, 146, 148, 149, 149, 152, 157, 158, 159, 159, 161, 166, 166, 167, 175, 176, 177, 178, 180, 187, 189, 189, 190, 194, 196, 203, 207, 207, 208, 211, 214, 223, 223, 224, 225, 229, 235, 235, 236, 240, 242, 243, 245, 248, 248, 251, 252, 253, 254, 259, 260, 260, 263, 264, 268, 271, 273, 275, 276, 279, 333, 333, 334, 335, 348, 349, 351, 352, 401, 401, 407, 408, 409, 409, 428, 428, 436, 438, 464, 464, 477, 484, 485, 490, 504, 505, 515, 516], "q = (0, 1/2, 1/2)": [96, 96, 103, 103, 104, 104, 112, 112, 116, 116, 124, 124, 128, 128, 136, 136, 136, 136, 141, 141, 145, 145, 148, 148, 150, 150, 156, 156, 162, 162, 164, 164, 170, 170, 176, 176, 178, 178, 181, 181, 189, 189, 189, 189, 198, 198, 199, 199, 210, 210, 218, 218, 226, 226, 230, 230, 232, 232, 234, 234, 242, 242, 242, 242, 249, 249, 252, 252, 254, 254, 256, 256, 270, 270, 270, 270, 274, 274, 280, 280, 331, 331, 332, 332, 347, 347, 349, 349, 404, 404, 405, 405, 429, 429, 431, 431, 449, 449, 450, 450, 469, 469, 489, 489, 512, 512, 515, 515], "q = (0, 0, 1/2)": [99, 99, 101, 101, 107, 107, 107, 107, 118, 118, 122, 122, 127, 127, 136, 136, 137, 137, 141, 141, 142, 142, 150, 150, 152, 152, 156, 156, 161, 161, 163, 163, 170, 170, 176, 176, 178, 178, 184, 184, 187, 187, 188, 188, 197, 197, 201, 201, 210, 210, 218, 218, 225, 225, 229, 229, 231, 231, 236, 236, 242, 242, 243, 243, 249, 249, 252, 252, 253, 253, 257, 257, 268, 268, 271, 271, 273, 273, 281, 281, 330, 330, 332, 332, 347, 347, 349, 349, 404, 404, 405, 405, 430, 430, 431, 431, 449, 449, 450, 450, 469, 469, 489, 489, 512, 512, 515, 515]}, "dispersion_cm-1": {"(ζ, 0, 0)": {"ζ = 0": [0, 0, 0, 70, 73, 86, 88, 112, 117, 119, 122, 124, 125, 129, 131, 135, 141, "…", 493, 506, 506, 516, 517], "ζ = 1/4*": [54, 55, 79, 80, 81, 87, 93, 117, 122, 123, 124, 124, 130, 131, 132, 134, "…", 492, 505, 505, 515, 516], "ζ = 1/2": [94, 94, 98, 99, 100, 104, 105, 107, 113, 117, 117, 121, 124, 126, 128, "…", 490, 504, 505, 515, 516]}, "(0, ζ, 0)": {"ζ = 0": [0, 0, 0, 70, 73, 86, 88, 112, 117, 119, 122, 124, 125, 129, 131, 135, 141, "…", 472, 505, 506, 516, 517], "ζ = 1/4*": [19, 23, 32, 55, 67, 87, 93, 105, 113, 117, 121, 125, 128, 132, 135, "…", 472, 505, 506, 517, 517], "ζ = 1/2": [38, 38, 46, 46, 64, 64, 101, 101, 118, 118, 123, 123, 128, 128, 135, 135, 140, 140, 146, 146, 147, 147, 149, 149, 152, 152, 156, 156, 166, 166, "…", 457, 457, 469, 469, 470, 470, 505, 505, 517, 517]}, "(0, 0, ζ)": {"ζ = 0": [0, 0, 0, 70, 73, 86, 88, 112, 117, 119, 123, 124, 125, 129, 131, 138, 141, "…", 488, 506, 511, 516, 517], "ζ = 1/4*": [57, 58, 81, 84, 85, 89, 89, 118, 123, 125, 126, 128, 129, 133, 134, "…", 489, 508, 513, 515, 516], "ζ = 1/2": [99, 99, 101, 101, 107, 107, 107, 107, 118, 118, 122, 122, 127, 127, 136, 136, 137, 137, 141, 141, 142, 142, 150, 150, 152, 152, 156, 156, 161, 161, "…", 450, 450, 469, 469, 489, 489, 512, 512, 515, 515]}}, "density_of_states": {"bin_width_cm-1": 40, "percent_of_modes": [0, 2, 8, 18, 15, 14, 16, 2, 7, 0, 8, 6, 5]}, "mean_frequency_cm-1": 248, "mean_frequency_by_element_cm-1": {"Ca": 172, "Si": 341, "P": 259}, "debye_temperature_of_the_mean_frequency_K": 476, "widest_gap_cm-1": 46, "branch_groups": [{"branches": 80, "range_cm-1": [0, 305], "kinetic_energy_percent": {"Ca": 45, "P": 43, "Si": 12}}, {"branches": 4, "range_cm-1": [329, 338], "kinetic_energy_percent": {"P": 89}}, {"branches": 4, "range_cm-1": [346, 355], "kinetic_energy_percent": {"P": 79, "Si": 19}}, {"branches": 16, "range_cm-1": [401, 496], "kinetic_energy_percent": {"Si": 59, "P": 40}}, {"branches": 4, "range_cm-1": [504, 517], "kinetic_energy_percent": {"Si": 88, "P": 12}}], "zero_point_energy_meV_per_atom": 46.2, "vibrational_free_energy_meV_per_atom": {"50 K": 46, "100 K": 44, "200 K": 32, "298 K": 11, "600 K": -95, "1000 K": -294}, "vibrational_entropy_J_per_K_mol_atoms": {"50 K": 1.3, "100 K": 6.2, "200 K": 16.8, "298 K": 25.0, "600 K": 41.2, "1000 K": 53.6}, "isochoric_heat_capacity_J_per_K_mol_atoms": {"50 K": 3.6, "100 K": 11.2, "200 K": 19.0, "298 K": 21.8, "600 K": 24.1, "1000 K": 24.6}, "isochoric_specific_heat_at_298_K_J_per_g_K": 0.653, "mean_on_site_force_constant_N_per_m": {"Ca": 77, "Si": 225, "P": 142}, "rms_displacement_along_one_axis_at_298_K_Å": {"Ca": 0.095, "Si": 0.079, "P": 0.084}, "rms_displacement_along_one_axis_at_0_K_Å": {"Ca": 0.052, "Si": 0.048, "P": 0.05}, "rms_displacement_by_axis_at_298_K_Å": {"Ca": {"a": 0.095, "b": 0.095, "c": 0.096}, "Si": {"a": 0.081, "b": 0.078, "c": 0.077}, "P": {"a": 0.083, "b": 0.087, "c": 0.084}}}, "structure": {"cell": {"a": 7.092, "b": 17.241, "c": 6.931, "beta": 111.77}, "sites": [["Ca", "4e", 0.2168, 0.1837, 0.012], ["Ca", "4e", 0.256, 0.0623, 0.5117], ["Ca", "4e", 0.2613, 0.5581, 0.5046], ["Si", "4e", 0.212, 0.6282, 0.0287], ["Si", "4e", 0.316, 0.7416, 0.9145], ["P", "4e", 0.0102, 0.5615, 0.7563], ["P", "4e", 0.0453, 0.686, 0.2216], ["P", "4e", 0.4927, 0.5681, 0.2389], ["P", "4e", 0.4992, 0.6994, 0.7234]], "relaxed_in": "r²SCAN", "starting_structure": "a calculated one from the Materials Project"}, "ground_state": {"method": "r²SCAN", "program": "dft", "energy_above_hull_meV_per_atom": 0, "magnetic_order": "none"}, "notes_on_the_results": {"notes": ["The optical frequencies at Γ are without the shift of the longitudinal modes, which takes none above the highest.", "The zone's boundary is listed only where a wave doubles the cell. The softest mode there has 41% of its kinetic energy on Ca, 41% on P and 18% on Si."]}, "run_times": {"this_property": ["r²SCAN single point, 247 runs: from 16 s (36 atoms, 48 k-points) to 91 s (72 atoms, 24 k-points) on 16 vCPUs, summing to 3.5 h.", "r²SCAN DFPT permittivity and Born charges with their ground state (36 atoms, 30 k-points, further k-points of its own for the field's response): 3.0 min on 16 vCPUs (AMD EPYC).", "phonopy, phonon spectrum and thermal properties from given force constants (36 atoms): 19 s on 4 vCPUs (Intel Xeon).", "phonopy, phonon density of states from given force constants (36 atoms): 3 s on 4 vCPUs (Intel Xeon).", "phonopy, phonon dispersion from given force constants (36 atoms): 2 s on 4 vCPUs (Intel Xeon).", "Together these used 57 vCPU-hours."]}}